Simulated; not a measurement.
{"formula": "Na3AcPu2S6", "space_group": "C2/m", "property": "Bader charges", "method": {"name": "r²SCAN, with Bader's analysis of the density", "program": "our DFT code", "known_error": "In our tests on over 100 crystals, our DFT code's and VASP's mean charges of an element differed by 0.01 e in the median, and by about 0.3 e at most, in perchlorates, where our DFT code's match a calculation with all the electrons."}, "notes": ["A Bader charge is not an oxidation state: in a salt it's usually smaller, and in an alloy it also counts how the atoms share the space.", "Our own script averages the atoms' charges, and gives any maximum of the density on a bond between two like atoms of a non-metal or metalloid to those atoms.", "The values leave out spin–orbit coupling.", "The remaining notes are on the crystal's structure and ground state.", "A partly filled 5f shell has several states in r²SCAN, and a calculation can end in one that is up to 0.1 eV per atom above the lowest, with another gap and another ranking of the magnetic orders.", "r²SCAN puts the filled 5f levels of plutonium too high and the empty ones too low, so the real gap may be much wider than r²SCAN's.", "With spin–orbit coupling a gap in r²SCAN is usually too narrow, so it needn't be nearer the real one than the gap without.", "r²SCAN can choose the wrong magnetic order, or give one to a crystal that really has none."], "caution": "The crystal's structure or ground state is in some doubt; see the notes after the results.", "values": {"mean_charges_e": {"Na": 0.87, "Ac": 2.04, "Pu": 1.83, "S": -1.38}, "mean_basin_volumes_Å3": {"Na": 9.8, "Ac": 24.4, "Pu": 20.8, "S": 34.3}}, "structure": {"cell": {"a": 7.251, "b": 12.562, "c": 7.048, "beta": 110.12}, "sites": [["Na", "2a", 0, 0, 0], ["Na", "4g", 0, 0.3317, 0], ["Ac", "2d", 0, 0.5, 0.5], ["Pu", "4h", 0, 0.1667, 0.5], ["S", "4i", 0.2309, 0, 0.7368], ["S", "8j", 0.2479, 0.1742, 0.2665]], "relaxed_in": "r²SCAN", "starting_structure": "a calculated one from the Alexandria database"}, "ground_state": {"method": "r²SCAN", "program": "our DFT code", "energy_above_hull_meV_per_atom": 10, "magnetic_order": "antiferromagnetic"}, "notes_on_the_results": {"notes": ["The remaining notes are on the crystal's structure and ground state.", "The ground state's moments on plutonium are the spins alone, without the orbital moments that spin–orbit coupling brings. The real moments on plutonium, and their order, may be quite different, or they may vanish.", "In its magnetic order, a distortion shifts atoms by up to 0.02 Å, which is averaged out in the structure that is given.", "The ground state's band edges weren't searched for again with spin–orbit coupling, so its gap with that may be too wide."]}, "run_times": {"this_property": ["Our DFT code, r²SCAN single point with Bader charges (48 atoms, 48 k-points, spin-polarised): 29 min on 16 vCPUs (Intel Xeon)."]}}